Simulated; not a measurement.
{"formula": "Ni7InAs2", "space_group": "I4/mmm", "property": "electric field gradients and quadrupole couplings", "method": {"name": "r²SCAN", "program": "our DFT code", "known_error": "In our tests on 74 crystals, 83 quadrupole couplings of various elements lay typically 10% from the measured ones, and within 25% four times in five, though small ones can be far off."}, "notes": ["The gradients are for atoms at rest. Vzz is the tensor's principal value of largest size. A coupling is the size of eQVzz/h, for the isotope's tabulated quadrupole moment Q (Stone, IAEA, INDC(NDS)-0833, 2021). A site's number counts its element's sites in the structure's order.", "Spin–orbit coupling is left out, which can move the gradients at and beside In. In our tests it moved some heavy elements' by next to nothing, and Bi's in Bi₂Se₃ by over half."], "caution": "Some of these results are doubtful; see the notes after them.", "structure": {"cell": {"a": 3.738, "c": 18.533}, "sites": [["Ni", "2a", 0, 0, 0], ["Ni", "4d", 0, 0.5, 0.25], ["Ni", "8g", 0, 0.5, 0.0999], ["In", "2b", 0, 0, 0.5], ["As", "4e", 0, 0, 0.1726]], "relaxed_in": "r²SCAN", "starting_structure": "a calculated one from the Alexandria database"}, "values": {"sites": {"Ni1": {"Vzz_1e21_V_per_m2": -1.02, "asymmetry": 0.0, "isotope": "61Ni", "quadrupole_coupling_size_MHz": 3.98, "highest_NQR_line_MHz": 1.99}, "Ni2": {"Vzz_1e21_V_per_m2": 0.05, "asymmetry": 0.0, "isotope": "61Ni", "quadrupole_coupling_size_MHz": 0.208, "highest_NQR_line_MHz": 0.104}, "Ni3": {"Vzz_1e21_V_per_m2": -1.15, "asymmetry": 0.42, "isotope": "61Ni", "quadrupole_coupling_size_MHz": 4.52, "highest_NQR_line_MHz": 2.32}, "In": {"Vzz_1e21_V_per_m2": -2.47, "asymmetry": 0.0, "isotope": "115In", "quadrupole_coupling_size_MHz": 46.1, "highest_NQR_line_MHz": 7.68}, "As": {"Vzz_1e21_V_per_m2": 1.21, "asymmetry": 0.0, "Vzz_axis": "along c", "isotope": "75As", "quadrupole_coupling_size_MHz": 9.08, "highest_NQR_line_MHz": 4.54}}}, "ground_state": {"method": "r²SCAN", "program": "our DFT code", "energy_above_hull_meV_per_atom": 23, "magnetic_order": "none"}, "notes_on_the_results": {"notes": ["By Löwdin's projections, As's p orbital along the axis of Vzz holds 1.31 electrons, and the two across it 1.31 each on average. These counts move charge from anions to cations, so they compare only between sites with like neighbours, and to about 0.03 electron. In our tests an imbalance of under 0.2 electron followed the gradient poorly.", "The gradient at Ni1, Ni2 and Ni3 is less sure than the known error says. In our repeats of gradients over 0.3 × 10²¹ V/m² that passed our other checks, our DFT code's and VASP's sizes differed by over a quarter at 17 of 48 sites of Ni and 12 of 44 of Ir, against 4% of all others.", "At Ni1, Ni2, Ni3 and In, a coarser mesh of k-points may change the gradient by up to a quarter, or by 0.04 × 10²¹ V/m² where it is small."]}, "run_times": {"this_property": ["Our DFT code, r²SCAN single point with electric field gradients, 2 runs (10 atoms): 16 s (1,600 k-points) and 28 s (3,125 k-points) on 16 vCPUs (AMD EPYC).", "Our DFT code, r²SCAN single point (10 atoms, 675 k-points): 33 s on 4 vCPUs (AMD EPYC).", "Together these used 14 vCPU-minutes."]}}